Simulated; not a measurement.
{"series": "Wet etching by HF, with 3 further water molecules: Ge–GeH₃, with OH or GeH₃ on the centre", "what_changes": "the number of GeH₃ groups on the centre", "about": "These values are gathered from the members' own records, and the series may have further members that aren't given here. A pair of members is compared in the methods that have both. The methods disagree on it if two put it in opposite orders, each by more than any stated margin, and it's otherwise too close to tell if one is within that margin. Signs are counted likewise. A percentage is null where the mean size is within the margin. Agreement between methods doesn't show that they're right.", "quantities": [{"quantity": "the free-energy barrier at 25 °C, in kJ/mol, as the largest rise from the separate reactants, their complex or an intermediate", "methods_and_checks": ["Each cluster is a free molecule, whose name gives the bond that breaks after a dash, or as atoms 1 and 2 of its SMILES, and one step's rate isn't a film's etch rate. The functionals' values are def2-TZVPD single points by PySCF 2.15.1, in SMD water unless another continuum is named, on B3LYP-D4's structures, which a learned potential proposed, and with B3LYP-D4's vibrations. Any CCSD(T) is Psi4 1.11's DLPNO, with MP2's correction to the basis limit and ωB97M-V's solvation. The separate reactants are the cluster alone, and the etchant with its waters, each at 1 mol/L but for water, which is pure. Every method's barrier is along the path whose top is the lowest found by ωB97M-V, though it may start from a minimum beside that path, and every method's highest free energy is on that same path, which needn't be the lowest by the other methods. These calculations missed their check against measurements. ωB97M-V's barriers are 13 kJ/mol (17%) off on average for molecules in water, and order 49 of 53 clearly different pairs rightly, but its differences are about as far off as the measured ones are large. Against films' etch rates it's 27 kJ/mol (30%) off for Si, Ge and their compounds, and 44 (54%) too low for metals' oxides. It orders only 24 of 35 clear pairs of films rightly, and wrongly makes nitride faster than silica in dilute HF, and Ge slower than Si in H₂O₂."], "members": [{"member": "Ge(OH)₃–GeH₃", "note": "Associative.", "ωB97M-V": 155.8, "PBE0-D3(BJ)": 151.9, "r²SCAN-D4": 145.8, "LC-ωPBE-D3(BJ)": 171.1, "ωB97M-V in C-PCM": 162.5}, {"member": "Ge(GeH₃)(OH)₂–GeH₃", "note": "Associative.", "ωB97M-V": 130.4, "PBE0-D3(BJ)": 127.1, "r²SCAN-D4": 120.7, "LC-ωPBE-D3(BJ)": 145.7, "ωB97M-V in C-PCM": 132.9}, {"member": "Ge(GeH₃)₂(OH)–GeH₃", "note": "Direct.", "ωB97M-V": 135.7, "PBE0-D3(BJ)": 137.6, "r²SCAN-D4": 130.8, "LC-ωPBE-D3(BJ)": 154.5, "ωB97M-V in C-PCM": 152.6}, {"member": "Ge(GeH₃)₃–GeH₃", "note": "Direct.", "ωB97M-V": 175.0, "PBE0-D3(BJ)": 182.4, "r²SCAN-D4": 171.6, "LC-ωPBE-D3(BJ)": 188.6, "ωB97M-V in C-PCM": 193.1}], "agreement": {"margin": 4.0, "all methods": {"on_each_member's_sign": {"agree": 4, "disagree": 0}, "on_each_pair's_order": {"agree": 6, "disagree": 0}}, "PBE0-D3(BJ) against ωB97M-V": {"on_each_member's_sign": {"agree": 4, "disagree": 0}, "on_each_pair's_order": {"agree": 6, "disagree": 0}, "mean_difference": 0.525, "mean_absolute_difference_as_percent_of_the_mean_size": 2.8, "mean_absolute_difference_in_changes_between_members_as_percent_of_their_mean_size": 25.4}, "r²SCAN-D4 against ωB97M-V": {"on_each_member's_sign": {"agree": 4, "disagree": 0}, "on_each_pair's_order": {"agree": 6, "disagree": 0}, "mean_difference": -7.0, "mean_absolute_difference_as_percent_of_the_mean_size": 4.7, "mean_absolute_difference_in_changes_between_members_as_percent_of_their_mean_size": 16.0}, "LC-ωPBE-D3(BJ) against ωB97M-V": {"on_each_member's_sign": {"agree": 4, "disagree": 0}, "on_each_pair's_order": {"agree": 6, "disagree": 0}, "mean_difference": 15.7, "mean_absolute_difference_as_percent_of_the_mean_size": 10.6, "mean_absolute_difference_in_changes_between_members_as_percent_of_their_mean_size": 10.1}, "ωB97M-V in C-PCM against ωB97M-V": {"on_each_member's_sign": {"agree": 4, "disagree": 0}, "on_each_pair's_order": {"agree": 6, "disagree": 0}, "mean_difference": 11.0, "mean_absolute_difference_as_percent_of_the_mean_size": 7.4, "mean_absolute_difference_in_changes_between_members_as_percent_of_their_mean_size": 37.0}}}, {"quantity": "the path's highest free energy above the separate reactants at 25 °C, in kJ/mol", "methods_and_checks": ["Each cluster is a free molecule, whose name gives the bond that breaks after a dash, or as atoms 1 and 2 of its SMILES, and one step's rate isn't a film's etch rate. The functionals' values are def2-TZVPD single points by PySCF 2.15.1, in SMD water unless another continuum is named, on B3LYP-D4's structures, which a learned potential proposed, and with B3LYP-D4's vibrations. Any CCSD(T) is Psi4 1.11's DLPNO, with MP2's correction to the basis limit and ωB97M-V's solvation. The separate reactants are the cluster alone, and the etchant with its waters, each at 1 mol/L but for water, which is pure. Every method's barrier is along the path whose top is the lowest found by ωB97M-V, though it may start from a minimum beside that path, and every method's highest free energy is on that same path, which needn't be the lowest by the other methods. These calculations missed their check against measurements. ωB97M-V's barriers are 13 kJ/mol (17%) off on average for molecules in water, and order 49 of 53 clearly different pairs rightly, but its differences are about as far off as the measured ones are large. Against films' etch rates it's 27 kJ/mol (30%) off for Si, Ge and their compounds, and 44 (54%) too low for metals' oxides. It orders only 24 of 35 clear pairs of films rightly, and wrongly makes nitride faster than silica in dilute HF, and Ge slower than Si in H₂O₂."], "members": [{"member": "Ge(OH)₃–GeH₃", "ωB97M-V": 155.8, "PBE0-D3(BJ)": 151.9, "r²SCAN-D4": 145.8, "LC-ωPBE-D3(BJ)": 171.1, "ωB97M-V in C-PCM": 162.5}, {"member": "Ge(GeH₃)(OH)₂–GeH₃", "ωB97M-V": 130.4, "PBE0-D3(BJ)": 127.1, "r²SCAN-D4": 120.7, "LC-ωPBE-D3(BJ)": 145.7, "ωB97M-V in C-PCM": 132.9}, {"member": "Ge(GeH₃)₂(OH)–GeH₃", "ωB97M-V": 135.7, "PBE0-D3(BJ)": 137.6, "r²SCAN-D4": 130.8, "LC-ωPBE-D3(BJ)": 154.5, "ωB97M-V in C-PCM": 152.6}, {"member": "Ge(GeH₃)₃–GeH₃", "ωB97M-V": 175.0, "PBE0-D3(BJ)": 182.4, "r²SCAN-D4": 171.6, "LC-ωPBE-D3(BJ)": 188.6, "ωB97M-V in C-PCM": 193.1}], "agreement": {"margin": 4.0, "all methods": {"on_each_member's_sign": {"agree": 4, "disagree": 0}, "on_each_pair's_order": {"agree": 6, "disagree": 0}}, "PBE0-D3(BJ) against ωB97M-V": {"on_each_member's_sign": {"agree": 4, "disagree": 0}, "on_each_pair's_order": {"agree": 6, "disagree": 0}, "mean_difference": 0.525, "mean_absolute_difference_as_percent_of_the_mean_size": 2.8, "mean_absolute_difference_in_changes_between_members_as_percent_of_their_mean_size": 25.4}, "r²SCAN-D4 against ωB97M-V": {"on_each_member's_sign": {"agree": 4, "disagree": 0}, "on_each_pair's_order": {"agree": 6, "disagree": 0}, "mean_difference": -7.0, "mean_absolute_difference_as_percent_of_the_mean_size": 4.7, "mean_absolute_difference_in_changes_between_members_as_percent_of_their_mean_size": 16.0}, "LC-ωPBE-D3(BJ) against ωB97M-V": {"on_each_member's_sign": {"agree": 4, "disagree": 0}, "on_each_pair's_order": {"agree": 6, "disagree": 0}, "mean_difference": 15.7, "mean_absolute_difference_as_percent_of_the_mean_size": 10.6, "mean_absolute_difference_in_changes_between_members_as_percent_of_their_mean_size": 10.1}, "ωB97M-V in C-PCM against ωB97M-V": {"on_each_member's_sign": {"agree": 4, "disagree": 0}, "on_each_pair's_order": {"agree": 6, "disagree": 0}, "mean_difference": 11.0, "mean_absolute_difference_as_percent_of_the_mean_size": 7.4, "mean_absolute_difference_in_changes_between_members_as_percent_of_their_mean_size": 37.0}}}, {"quantity": "the free energy of the whole reaction with the neutral reagent, between separate molecules with no explicit water at 25 °C, in kJ/mol", "methods_and_checks": ["Each cluster is a free molecule, whose name gives the bond that breaks after a dash, or as atoms 1 and 2 of its SMILES, and one step's rate isn't a film's etch rate. The functionals' values are def2-TZVPD single points by PySCF 2.15.1, in SMD water unless another continuum is named, on B3LYP-D4's structures, which a learned potential proposed, and with B3LYP-D4's vibrations. Any CCSD(T) is Psi4 1.11's DLPNO, with MP2's correction to the basis limit and ωB97M-V's solvation. The separate reactants are the cluster alone, and the etchant with its waters, each at 1 mol/L but for water, which is pure.", "Against eight measured equilibria, ωB97M-V's net reactions are 28 kJ/mol (109%) too favourable for the four in which HF replaces a borate's OH, and 6 (47%) off on average for the rest.", "Against the NBS tables (Wagman et al., J. Phys. Chem. Ref. Data 11, Suppl. 2, 1982), ωB97M-V in SMD hydrates a lone HF 14 kJ/mol (43%) too weakly, and a water 4 kJ/mol (16%) too strongly, which by itself makes the side with HF too high."], "members": [{"member": "Ge(OH)₃–GeH₃", "ωB97M-V": -31.4, "PBE0-D3(BJ)": -20.1, "r²SCAN-D4": -33.6, "LC-ωPBE-D3(BJ)": -30.4, "CCSD(T)": -25.2, "ωB97M-V in C-PCM": -37.9}, {"member": "Ge(GeH₃)(OH)₂–GeH₃", "ωB97M-V": -57.6, "PBE0-D3(BJ)": -43.6, "r²SCAN-D4": -58.6, "LC-ωPBE-D3(BJ)": -52.6, "CCSD(T)": -48.6, "ωB97M-V in C-PCM": -55.9}, {"member": "Ge(GeH₃)₂(OH)–GeH₃", "ωB97M-V": -46.5, "PBE0-D3(BJ)": -30.5, "r²SCAN-D4": -45.5, "LC-ωPBE-D3(BJ)": -39.6, "CCSD(T)": -34.5, "ωB97M-V in C-PCM": -42.4}, {"member": "Ge(GeH₃)₃–GeH₃", "ωB97M-V": -11.3, "PBE0-D3(BJ)": 4.4, "r²SCAN-D4": -10.9, "LC-ωPBE-D3(BJ)": -2.8, "ωB97M-V in C-PCM": -5.8}], "agreement": {"margin": 4.0, "all methods": {"on_each_member's_sign": {"agree": 3, "disagree": 1}, "on_each_pair's_order": {"agree": 6, "disagree": 0}}, "PBE0-D3(BJ) against ωB97M-V": {"on_each_member's_sign": {"agree": 3, "disagree": 1}, "on_each_pair's_order": {"agree": 6, "disagree": 0}, "mean_difference": 14.2, "mean_absolute_difference_as_percent_of_the_mean_size": 38.8, "mean_absolute_difference_in_changes_between_members_as_percent_of_their_mean_size": 10.3}, "r²SCAN-D4 against ωB97M-V": {"on_each_member's_sign": {"agree": 4, "disagree": 0}, "on_each_pair's_order": {"agree": 6, "disagree": 0}, "mean_difference": -0.45, "mean_absolute_difference_as_percent_of_the_mean_size": 3.1, "mean_absolute_difference_in_changes_between_members_as_percent_of_their_mean_size": 7.1}, "LC-ωPBE-D3(BJ) against ωB97M-V": {"on_each_member's_sign": {"agree": 3, "disagree": 0, "too_close_to_tell": 1}, "on_each_pair's_order": {"agree": 6, "disagree": 0}, "mean_difference": 5.35, "mean_absolute_difference_as_percent_of_the_mean_size": 14.6, "mean_absolute_difference_in_changes_between_members_as_percent_of_their_mean_size": 15.8}, "ωB97M-V in C-PCM against ωB97M-V": {"on_each_member's_sign": {"agree": 4, "disagree": 0}, "on_each_pair's_order": {"agree": 6, "disagree": 0}, "mean_difference": 1.2, "mean_absolute_difference_as_percent_of_the_mean_size": 12.1, "mean_absolute_difference_in_changes_between_members_as_percent_of_their_mean_size": 24.9}, "CCSD(T) against ωB97M-V": {"on_each_member's_sign": {"agree": 3, "disagree": 0}, "on_each_pair's_order": {"agree": 3, "disagree": 0}, "mean_difference": 9.07, "mean_absolute_difference_as_percent_of_the_mean_size": 20.1, "mean_absolute_difference_in_changes_between_members_as_percent_of_their_mean_size": 22.1}}}]}